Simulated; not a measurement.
{"formula": "Pd2BiSb", "space_group": "P-6m2", "property": "relaxed structure and formation energy", "method": {"name": "r²SCAN", "program": "dft", "known_error": "On compounds other than oxides and halides in our tests, it missed measured formation enthalpies by 0.06 eV per atom and volumes by 1.6% on average. Its competing phases and elements may have used any of our builds. Put on one zero, their energies agreed within 0.13 meV per atom in nine of ten, but about one magnetic run in fifty ended in another state."}, "notes": ["A learned potential took the relaxation's first steps, and DFT finished it. No distortion of lower symmetry was looked for, except any that an order of spins or orbitals brings, so the crystal may be unstable against one.", "The values with spin–orbit coupling rest on a further run, with no atom moved. All the others leave it out. In our tests on four compounds of Pb, formation energies lay 0.12 eV per atom below measured enthalpies on average without the coupling, and 0.03 below with it.", "The hull is built from a list of measured and predicted phases of these elements, in the same method. Most of those were relaxed by a learned potential and then loosely by DFT, which in a few left the potential's cell as it was.", "In our tests the cohesive energies of 22 transition metals missed by 0.4 eV per atom on average, and a compound carries its elements' errors in proportion.", "Without spin–orbit coupling, which lowers free atoms of Tl, Pb, Bi and Po, the cohesive energy is too high.", "The states at the Fermi level are averaged over about 0.1 eV.", "The formation energy is relative to fcc Pd (ferromagnetic in r²SCAN, unlike the real metal; the moments lower that metal by about 10 meV per Pd atom), rhombohedral Bi and rhombohedral Sb.", "The relaxed crystal is itself among the listed phases, one from the Materials Project."], "caution": "Some of these results are doubtful; see the notes after them.", "structure": {"cell": {"a": 4.18, "c": 5.723}, "sites": [["Pd", "2g", 0, 0, 0.257], ["Bi", "1c", "1/3", "2/3", 0], ["Sb", "1f", "2/3", "1/3", 0.5]], "relaxed_in": "r²SCAN", "before_relaxation": {"source": "a calculated one from the Alexandria database", "space_group": "Pmn2_1", "cell": {"a": 4.135, "b": 6.669, "c": 6.245}, "sites": [["Pd", "2a", 0, 0.2007, 0], ["Pd", "2a", 0, 0.7601, 0.1459], ["Bi", "2a", 0, 0.5531, 0.7218], ["Sb", "2a", 0, 0.0733, 0.4215]]}}, "values": {"formation_energy_eV_per_atom": -0.356, "energy_above_hull_meV_per_atom": 12, "cohesive_energy_eV_per_atom": 3.61, "band_gap_eV": 0.0, "states_at_fermi_level_per_eV_per_atom": 0.44, "unenhanced_sommerfeld_coefficient_mJ_per_K2_per_mol_of_atoms": 1.03, "density_g_per_cm3": 10.42, "volume_Å3_per_atom": 21.65, "magnetic_order": "none", "formation_energy_with_spin_orbit_eV_per_atom": -0.324, "band_gap_with_spin_orbit_eV": 0.0, "states_at_fermi_level_with_spin_orbit_per_eV_per_atom": 0.46, "dimensions_of_bonding": 3, "is_polar": false, "nearest_neighbours_Å": {"Pd–Pd": 2.78, "Pd–Sb": 2.79, "Pd–Bi": 2.83}, "neighbours": {"Pd": "2 Pd at 2.78 and 2.94 Å, 3 Sb at 2.79 Å and 3 Bi at 2.83 Å", "Bi": "6 Pd at 2.83 Å [distorted trigonal prism]", "Sb": "6 Pd at 2.79 Å"}, "shortest_distances_of_other_pairs_Å": {"Bi–Sb": 3.74}, "lowest_mixture_of_other_formulas": [{"formula": "Pd3Bi2Sb", "space_group": "Cmcm", "share_of_atoms": 0.5, "formation_energy_eV_per_atom": -0.345, "structure_is_from": "Alexandria"}, {"formula": "Pd3BiSb2", "space_group": "Cmcm", "share_of_atoms": 0.5, "formation_energy_eV_per_atom": -0.387, "structure_is_by_analogy": true}], "energy_above_that_mixture_meV_per_atom": 10}, "notes_on_the_results": {"notes": ["The crystal's relaxation moved far from the starting structure.", "The crystal's relaxation began in space group Pmn2_1 with 8 atoms in the primitive cell, and ended within 0.03 Å of the higher symmetry of space group P-6m2.", "The crystal lies 12 meV per atom above another structure of this formula, one from Alexandria in space group Pbcm. That structure has a formation energy of −0.368 eV per atom and 21.6 Å³ per atom, and is listed with 16 atoms in its primitive cell. On its own mesh of k-points, that structure's gap is zero in r²SCAN.", "No lower state came from starting with parallel spins."]}, "run_times": {"relaxation_and_ground_state": ["The learned potential PET-MAD, first guess at the structure, which DFT may not use (8 atoms): 9 s on 4 vCPUs (AMD EPYC).", "r²SCAN single point, 8 runs: from 5 s (4 atoms, 486 k-points, light settings) to 25 s (8 atoms, 200 k-points, spin-polarised, light settings) on 4 vCPUs (Intel Xeon), summing to 1.8 min.", "r²SCAN relaxation, 4 runs: from 13 s (8 atoms, 224 k-points, 3 steps) to 24 s (8 atoms, 224 k-points, 11 steps) on 16 vCPUs (Intel Xeon), summing to 71 s.", "r²SCAN relaxation (4 atoms, 567 k-points, 4 steps): 11 s on 4 vCPUs (Intel Xeon).", "r²SCAN single point with band energies (4 atoms, 700 k-points, bands at 218 k-points): 18 s on 4 vCPUs (Intel Xeon).", "r²SCAN single point with density of states (4 atoms, 1,960 k-points): 19 s on 4 vCPUs (Intel Xeon).", "r²SCAN+SOC single point with density of states (4 atoms, 1,960 k-points): 28 s on 16 vCPUs (Intel Xeon).", "Together these used 37 vCPU-minutes."]}}